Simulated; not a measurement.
{"formula": "Pd3IrSe8", "space_group": "R-3m", "property": "plasma frequency and Fermi velocity", "method": {"name": "r²SCAN+rVV10", "program": "The DFT code and BoltzTraP2 26.3.1", "known_error": "In our tests on 28 metals, its plasma frequencies missed the measured ones by 13% in the median and were mostly too high, most of all in the magnets Fe and FeSn, at 1.7 and 2.6 times the measured."}, "notes": ["BoltzTraP2 interpolated the bands from 231 irreducible k-points. The sums over the Fermi surface are at 300 K, without spin–orbit coupling. The plasma frequency is Drude's, unscreened. All electrons are taken to have one mean free path λ, which isn't calculated. Correlations that make electrons heavier are left out."], "values": {"plasma_frequency_eV": 2.2, "rms_fermi_velocity_1e5_m_per_s": 3.39, "resistivity_times_mean_free_path_1e-16_ohm_m2": 38.1, "lowest_plasma_frequency_eV": 1.57, "highest_plasma_frequency_eV": 2.46, "resistivity_times_mean_free_path_along_best_axis_1e-16_ohm_m2": 31.1, "resistivity_times_mean_free_path_along_worst_axis_1e-16_ohm_m2": 68.9}, "structure": {"cell": {"a": 7.37, "c": 16.496}, "sites": [["Pd", "9d", 0.5, 0, 0.5], ["Ir", "3b", 0, 0, 0.5], ["Se", "6c", 0, 0, 0.2464], ["Se", "18h", 0.1646, 0.8354, 0.5798]], "relaxed_in": "r²SCAN+rVV10", "starting_structure": "a calculated one from the Alexandria database"}, "ground_state": {"method": "r²SCAN+rVV10", "program": "dft", "energy_above_hull_meV_per_atom": 50, "magnetic_order": "none"}, "notes_on_the_results": {"notes": ["The plasma frequency is 2.46 eV in the ab plane and 1.57 along c, with a root mean square of 2.20. On their own k-mesh, these sums have 0.35 states per eV and atom at the Fermi level.", "The resistivity times λ is 31.1 × 10⁻¹⁶ Ω m² in the ab plane and 68.9 along c, with a harmonic mean of 38.1."]}, "run_times": {"this_property": ["r²SCAN+rVV10 single point with band energies, 5 runs (12 atoms, 243 k-points): from 13 s (bands at 44 k-points) to 52 s (bands at 320 k-points) on 16 vCPUs (Intel Xeon), summing to 2.2 min.", "BoltzTraP2, band interpolation and Boltzmann transport, 3 runs (12 atoms, 6 bands): from 2 s (44 irreducible k-points) to 4 s (231 irreducible k-points) on 4 vCPUs (Intel Xeon), summing to 8 s.", "Together these used 36 vCPU-minutes."]}}